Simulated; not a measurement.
{"formula": "Ce3Pd4Si4", "space_group": "Immm", "property": "magnetic moments under pressure", "method": {"name": "r²SCAN, from cells of slightly less and more volume with the shape and atoms relaxed, at 0 K", "program": "dft", "known_error": "In our tests of r²SCAN on three strongly magnetic metals, the net moment's fall with pressure was within 12% of the measured one in two of them, but three times too small in YFe₂, and in 29 crystals whose d ln m/d ln V was 1 or more, another meta-GGA found no magnetic order in half, and typically differed by a factor of two in the rest."}, "notes": ["The remaining notes are on the crystal's structure and ground state.", "r²SCAN leaves the 4f electron of trivalent Ce at the Fermi level, which can make an insulator a metal. A partly filled 4f shell has several states in r²SCAN, and a calculation can end in one that is up to 0.1 eV per atom above the lowest.", "r²SCAN can give a metal moments that are too large, or that the real one lacks, and can choose the wrong order."], "caution": "Some of these results are doubtful; see the notes after them.", "structure": {"cell": {"a": 4.174, "b": 4.253, "c": 24.52}, "sites": [["Ce", "2a", 0, 0, 0], ["Ce", "4j", 0.5, 0, 0.3535], ["Pd", "4i", 0, 0, 0.2488], ["Pd", "4j", 0.5, 0, 0.0981], ["Si", "4i", 0, 0, 0.4513], ["Si", "4j", 0.5, 0, 0.1974]], "relaxed_in": "r²SCAN", "starting_structure": "a calculated one from the Materials Project"}, "values": {"log_moment_slope_with_log_volume": 1.31, "hydrostatic_bulk_modulus_GPa": 99.8}, "ground_state": {"method": "r²SCAN", "program": "dft", "energy_above_hull_meV_per_atom": 0, "magnetic_order": "antiferromagnetic"}, "notes_on_the_results": {"notes": ["With 2% less and more volume (steps of 0.02 in ln V), and the shape and atoms relaxed, in the same magnetic order, the pressure changes by +2.07 and −1.93 GPa, which is a bulk modulus of 99.8 GPa. Each 1% of volume changes a by 0.55%, b by 0.31% and c by 0.14%.", "The integral of the spin density's size, which is 0.28 μB per atom, changes by −2.83% when squeezed and by +2.41% when stretched, so d ln m/d ln V is 1.31.", "Its elastic constants didn't settle whether the structure is mechanically stable, and these results are for it with its symmetry kept."]}, "run_times": {"this_property": ["r²SCAN relaxation in a fixed cell, with its SCF unconverged, 11 runs (22 atoms, 210 k-points, spin-polarised): 13 to 19 min each on 16 vCPUs (AMD EPYC), summing to 2.9 h.", "r²SCAN relaxation in a fixed cell, 11 runs (22 atoms, 210 k-points, spin-polarised): from 54 min (5 steps) to 3.6 h (7 steps) on 32 vCPUs, summing to 20 h.", "Together these used 687 vCPU-hours."]}}